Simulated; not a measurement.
{"formula": "Bi3SnSe6", "space_group": "P2_1/m", "property": "Mössbauer parameters", "of": {"nucleus": "119Sn"}, "method": {"name": "r²SCAN+rVV10", "program": "dft", "known_error": "In our tests its isomer shifts missed 27 measured ones by 0.12 mm/s on average, and its splittings were typically a quarter off, and too large for tin(II)."}, "notes": ["The parameters are for atoms at rest. Velocities are for the γ ray of 23.87 keV. The splitting has the sign of eQVzz, for the excited level's tabulated quadrupole moment Q of −132 mb (Stone, IAEA, INDC(NDS)-0833, 2021).", "The isomer shift is against CaSnO₃ or SnO₂, from the density at the nucleus by a straight line that is fitted to the measured shifts of 27 sites. How well it ranks similar crystals hasn't been tested.", "Spin–orbit coupling is left out, which can move the gradients at and beside Bi and Sn. In our tests it moved some heavy elements' by next to nothing, and Bi's in Bi₂Se₃ by over half."], "structure": {"cell": {"a": 12.259, "b": 4.028, "c": 12.46, "beta": 108.62}, "sites": [["Bi", "2e", 0.0414, 0.25, 0.3283], ["Bi", "2e", 0.4253, 0.25, 0.8452], ["Bi", "2e", 0.6569, 0.25, 0.5673], ["Sn", "2e", 0.8056, 0.25, 0.0354], ["Se", "2e", 0.038, 0.25, 0.8901], ["Se", "2e", 0.2334, 0.25, 0.2616], ["Se", "2e", 0.3838, 0.25, 0.0612], ["Se", "2e", 0.4374, 0.25, 0.6107], ["Se", "2e", 0.7476, 0.25, 0.2251], ["Se", "2e", 0.8735, 0.25, 0.5115]], "relaxed_in": "r²SCAN+rVV10", "starting_structure": "a calculated one from the Alexandria database"}, "values": {"sites": {"Sn": {"isomer_shift_mm_per_s": 2.68, "quadrupole_splitting_mm_per_s": -0.18, "Vzz_1e21_V_per_m2": 2.06, "asymmetry": 0.66, "Vzz_axis": "along a"}}}, "ground_state": {"method": "r²SCAN+rVV10", "program": "dft", "energy_above_hull_meV_per_atom": 79, "magnetic_order": "none"}, "notes_on_the_results": {"notes": ["By Löwdin's projections, Sn's valence shell holds 1.62 s and 1.90 p electrons, of which the p orbital along the axis of Vzz holds 0.62 electrons, and the two across it 0.64 each on average. These counts move charge from anions to cations, so they compare only between sites with like neighbours, and to about 0.03 electron. In our tests an imbalance of under 0.2 electron followed the gradient poorly. In a few test crystals an s electron was worth about +3.6 mm/s of shift, and a p electron −0.4."]}, "run_times": {"this_property": ["r²SCAN+rVV10 single point with electric field gradients, 2 runs (20 atoms): 57 s (320 k-points) and 58 s (144 k-points) on 16 vCPUs (AMD EPYC).", "r²SCAN+rVV10 single point (20 atoms, 144 k-points): 53 s on 16 vCPUs (AMD EPYC).", "Together these used 45 vCPU-minutes."]}}